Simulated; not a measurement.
{"formula": "Cu2AsF6", "space_group": "C2/c", "property": "orbital make-up of the electronic states", "method": {"name": "r²SCAN+U+rVV10 (U = 3 eV on Cu), with Löwdin's projections of the states", "program": "our DFT code", "known_error": "In our tests on eleven compounds of Cr to Ni, VASP's U, which acts on other orbitals than our DFT code's, gave the d states 1 to 9 points more of the valence edge, in one made the lowest empty state another band's, and moved the d states' centre up by up to 0.4 eV and the anion's p down by up to 0.6 in the five where those were compared, while another choice of orbitals often changes a share by 10 to 60% of itself."}, "notes": ["Our DFT code projects the states on free atoms' orbitals, made orthogonal by Löwdin's method, and our own script averages over energy, so counts and shares are approximate.", "A shell's centre is the mean energy of the middle 80% of its filled states, over all its element's atoms, and its marks are the means around their 10% and 90% points. Its count includes its share of the bonds, so a formally empty shell has one too.", "What a shell has below the lowest energy that is counted, as in the 2s bands of N, O and F, is left out, so its count can be short.", "Energies are from the Fermi level, and states are counted down to −12 eV, or −17 for As 4s. A shell may have gaps between its marks, so its centre is a mean and needn't be a level. Weight in a distant band can pull a mark far out, and the centre too.", "The U lowers the filled states of the shell that it acts on and raises the empty ones, so these figures depend on its size.", "Densities of states are of both spins, and are converged to about 5%, except beside narrow peaks and in dips. Those at the Fermi level are averaged over about 0.1 eV, so beside a steep edge they take in its tail.", "The rest of the states lies in shells that aren't named, such as most elements' outer s, or in no orbital, as between the atoms. Most metals' empty p shells aren't projected on, so their neighbours' counts and shares take in part of that weight.", "The remaining notes are on the crystal's structure and ground state.", "r²SCAN+U+rVV10 can choose the wrong magnetic order, or give one to a crystal that really has none."], "caution": "The crystal's structure or ground state is in some doubt; see the notes after the results.", "structure": {"cell": {"a": 10.035, "b": 12.276, "c": 4.245, "beta": 114.56}, "sites": [["Cu", "8f", 0.1172, 0.1025, 0.1138], ["As", "4e", 0, 0.3885, 0.25], ["F", "8f", 0.0847, 0.2892, 0.1054], ["F", "8f", 0.0993, 0.0909, 0.5974], ["F", "8f", 0.1726, 0.385, 0.6909]], "relaxed_in": "r²SCAN+U+rVV10 (U = 3 eV on Cu)", "starting_structure": "a calculated one from the Alexandria database"}, "values": {"filled_shells": {"Cu 3d": {"electrons_per_atom": 9.5, "centre_eV": -2.98, "lower_mark_eV": -5.5, "upper_mark_eV": -1.8}, "As 4s": {"electrons_per_atom": 1.5, "centre_eV": -9.16, "lower_mark_eV": -12.6, "upper_mark_eV": -2.9}, "As 4p": {"electrons_per_atom": 1.4, "centre_eV": -7.04, "lower_mark_eV": -8.6, "upper_mark_eV": -3.0}, "F 2p": {"electrons_per_atom": 5.5, "centre_eV": -6.04, "lower_mark_eV": -8.0, "upper_mark_eV": -3.9}}, "states_at_the_fermi_level_per_eV_per_atom": 0.24, "mean_states_per_eV_per_atom_in_ranges_from_the_fermi_level": {"−1.5 to 0 eV": 0.074, "−0.3 to 0 eV": 0.26, "0 to 0.3 eV": 0.29, "0 to 1.5 eV": 0.074}, "shares_at_the_fermi_level_percent": {"Cu 3d": 82, "F 2p": 14, "As 4p": 1, "the rest": 3}, "states_at_the_fermi_level_per_eV_per_atom_of_its_element": {"Cu 3d": 0.87, "As 4s": 0.004, "As 4p": 0.021, "F 2p": 0.048}}, "ground_state": {"method": "r²SCAN+U+rVV10", "program": "our DFT code", "energy_above_hull_meV_per_atom": 144, "magnetic_order": "ferromagnetic", "kind_of_order_is_decided_in_this_method": false}, "notes_on_the_results": {"notes": ["Within 1.5 eV of the Fermi level the density of states, per eV and atom and averaged over about 0.1 eV, is highest (0.32) at +0.20 eV. It stays above half of that from −0.38 to +0.38 eV. Within 1.5 eV of the Fermi level it is lowest (0.000) at +1.30 eV.", "The remaining notes are on the crystal's structure and ground state.", "The lowest calculated mixture of competing phases rests on the fitted energy of Cu, with which that metal's compounds are usually off by 0.1 eV for each of its atoms, and seldom by over 0.3. Alloys and other metal-rich compounds of Cu are left out in r²SCAN+U+rVV10, and one of them might lower the mixture.", "The magnetic order is undecided, since the lowest states are too close to rank with confidence.", "The electrons with a U may settle in several states, and this is the lowest that a search found in this cell.", "The crystal comes out as a metal with its U, which suits insulators: a U favours moments, and an order of charges or orbitals that would open a gap can be missed."]}, "run_times": {"this_property": ["Our DFT code, r²SCAN+U+rVV10 single point with density of states (18 atoms, 225 k-points, 1,377-point k-mesh for the density of states, spin-polarised): 1.9 min on 16 vCPUs (AMD EPYC)."]}}